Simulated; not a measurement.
{"series": "addition to dangling bonds, as the reaction changes (crystal: diamond; face: (110); cover of the other sites: H; at two top atoms that face each other across a trough (bare C and bare C))", "what_changes": "the reaction", "about": "These values are gathered from the members' own records, and the series may have further members that aren't given here. A pair of members is compared in the methods that have both. The methods disagree on it if two put it in opposite orders, each by more than any stated margin, and it's otherwise too close to tell if one is within that margin. Signs are counted likewise. A percentage is null where the mean size is within the margin. Agreement between methods doesn't show that they're right.", "quantities": [{"quantity": "the barrier from the lowest earlier minimum on the surface to the saddle, in eV", "methods_and_checks": ["Plane-wave PAW DFT on slabs in the DFT code, with no zero-point terms. A learned potential proposed the structures, r²SCAN+rVV10 converged them, and any other method is a single point on those. This sort of step missed our check against measurements. Against the measured activation energy of acetylene's sticking on Si(001), with zero-point terms added and the lowest of our mechanisms, r²SCAN+rVV10 was 0.50 eV too low (311% of its size). On the same structures the error was 0.48 eV (302%) in HSE06-D3(BJ), 0.41 eV (255%) in rev-vdW-DF2, 0.01 eV (6%) in RPBE. An apparent activation energy of sticking is only a rough measure of the saddle's energy from the gas. RPBE has no dispersion term, so can put a state that dispersion binds, as it does a large adsorbed molecule, far too high. The methods' agreement is therefore also counted without it."], "members": [{"member": "C₂H₂(g) → C₂H₂*", "r²SCAN+rVV10": 0.44, "HSE06-D3(BJ)": 0.51, "rev-vdW-DF2": 0.47, "RPBE": 0.79, "ωB97M-V": 0.59}, {"member": "C₂H₄(g) → C₂H₄*", "r²SCAN+rVV10": 0.33, "HSE06-D3(BJ)": 0.41, "rev-vdW-DF2": 0.32, "RPBE": 0.78, "ωB97M-V": 0.48}], "agreement": {"margin": 0.03, "all methods but RPBE": {"on_each_member's_sign": {"agree": 2, "disagree": 0}, "on_each_pair's_order": {"agree": 1, "disagree": 0}}, "all methods": {"on_each_member's_sign": {"agree": 2, "disagree": 0}, "on_each_pair's_order": {"agree": 0, "disagree": 0, "too_close_to_tell": 1}}, "HSE06-D3(BJ) against r²SCAN+rVV10": {"on_each_member's_sign": {"agree": 2, "disagree": 0}, "on_each_pair's_order": {"agree": 1, "disagree": 0}, "mean_difference": 0.075, "mean_absolute_difference_as_percent_of_the_mean_size": 19.5, "mean_absolute_difference_in_changes_between_members_as_percent_of_their_mean_size": 9.1}, "rev-vdW-DF2 against r²SCAN+rVV10": {"on_each_member's_sign": {"agree": 2, "disagree": 0}, "on_each_pair's_order": {"agree": 1, "disagree": 0}, "mean_difference": 0.01, "mean_absolute_difference_as_percent_of_the_mean_size": 5.2, "mean_absolute_difference_in_changes_between_members_as_percent_of_their_mean_size": 36.4}, "ωB97M-V against r²SCAN+rVV10": {"on_each_member's_sign": {"agree": 2, "disagree": 0}, "on_each_pair's_order": {"agree": 1, "disagree": 0}, "mean_difference": 0.15, "mean_absolute_difference_as_percent_of_the_mean_size": 39.0, "mean_absolute_difference_in_changes_between_members_as_percent_of_their_mean_size": 0.0}, "RPBE against r²SCAN+rVV10": {"on_each_member's_sign": {"agree": 2, "disagree": 0}, "on_each_pair's_order": {"agree": 0, "disagree": 0, "too_close_to_tell": 1}, "mean_difference": 0.4, "mean_absolute_difference_as_percent_of_the_mean_size": 103.9, "mean_absolute_difference_in_changes_between_members_as_percent_of_their_mean_size": 90.9}}}, {"quantity": "the largest rise on the whole way from the reactants to the products, any desorption included, in eV", "methods_and_checks": ["Plane-wave PAW DFT on slabs in the DFT code, with no zero-point terms. A learned potential proposed the structures, r²SCAN+rVV10 converged them, and any other method is a single point on those. This sort of step missed our check against measurements. Against the measured activation energy of acetylene's sticking on Si(001), with zero-point terms added and the lowest of our mechanisms, r²SCAN+rVV10 was 0.50 eV too low (311% of its size). On the same structures the error was 0.48 eV (302%) in HSE06-D3(BJ), 0.41 eV (255%) in rev-vdW-DF2, 0.01 eV (6%) in RPBE. An apparent activation energy of sticking is only a rough measure of the saddle's energy from the gas. RPBE has no dispersion term, so can put a state that dispersion binds, as it does a large adsorbed molecule, far too high. The methods' agreement is therefore also counted without it."], "members": [{"member": "C₂H₂(g) → C₂H₂*", "r²SCAN+rVV10": 0.44, "HSE06-D3(BJ)": 0.51, "rev-vdW-DF2": 0.47, "RPBE": 0.83, "ωB97M-V": 0.59}, {"member": "C₂H₄(g) → C₂H₄*", "r²SCAN+rVV10": 0.33, "HSE06-D3(BJ)": 0.41, "rev-vdW-DF2": 0.32, "RPBE": 0.98, "ωB97M-V": 0.48}], "agreement": {"margin": 0.03, "all methods but RPBE": {"on_each_member's_sign": {"agree": 2, "disagree": 0}, "on_each_pair's_order": {"agree": 1, "disagree": 0}}, "all methods": {"on_each_member's_sign": {"agree": 2, "disagree": 0}, "on_each_pair's_order": {"agree": 0, "disagree": 1}}, "HSE06-D3(BJ) against r²SCAN+rVV10": {"on_each_member's_sign": {"agree": 2, "disagree": 0}, "on_each_pair's_order": {"agree": 1, "disagree": 0}, "mean_difference": 0.075, "mean_absolute_difference_as_percent_of_the_mean_size": 19.5, "mean_absolute_difference_in_changes_between_members_as_percent_of_their_mean_size": 9.1}, "rev-vdW-DF2 against r²SCAN+rVV10": {"on_each_member's_sign": {"agree": 2, "disagree": 0}, "on_each_pair's_order": {"agree": 1, "disagree": 0}, "mean_difference": 0.01, "mean_absolute_difference_as_percent_of_the_mean_size": 5.2, "mean_absolute_difference_in_changes_between_members_as_percent_of_their_mean_size": 36.4}, "ωB97M-V against r²SCAN+rVV10": {"on_each_member's_sign": {"agree": 2, "disagree": 0}, "on_each_pair's_order": {"agree": 1, "disagree": 0}, "mean_difference": 0.15, "mean_absolute_difference_as_percent_of_the_mean_size": 39.0, "mean_absolute_difference_in_changes_between_members_as_percent_of_their_mean_size": 0.0}, "RPBE against r²SCAN+rVV10": {"on_each_member's_sign": {"agree": 2, "disagree": 0}, "on_each_pair's_order": {"agree": 0, "disagree": 1}, "mean_difference": 0.52, "mean_absolute_difference_as_percent_of_the_mean_size": 135.1, "mean_absolute_difference_in_changes_between_members_as_percent_of_their_mean_size": 236.4}}}, {"quantity": "the saddle's energy from the gas, in eV", "methods_and_checks": ["Plane-wave PAW DFT on slabs in the DFT code, with no zero-point terms. A learned potential proposed the structures, r²SCAN+rVV10 converged them, and any other method is a single point on those. This sort of step missed our check against measurements. Against the measured activation energy of acetylene's sticking on Si(001), with zero-point terms added and the lowest of our mechanisms, r²SCAN+rVV10 was 0.50 eV too low (311% of its size). On the same structures the error was 0.48 eV (302%) in HSE06-D3(BJ), 0.41 eV (255%) in rev-vdW-DF2, 0.01 eV (6%) in RPBE. An apparent activation energy of sticking is only a rough measure of the saddle's energy from the gas. RPBE has no dispersion term, so can put a state that dispersion binds, as it does a large adsorbed molecule, far too high. The methods' agreement is therefore also counted without it."], "members": [{"member": "C₂H₂(g) → C₂H₂*", "r²SCAN+rVV10": 0.18, "HSE06-D3(BJ)": 0.24, "rev-vdW-DF2": 0.23, "RPBE": 0.83, "ωB97M-V": 0.31}, {"member": "C₂H₄(g) → C₂H₄*", "r²SCAN+rVV10": 0.15, "HSE06-D3(BJ)": 0.21, "rev-vdW-DF2": 0.18, "RPBE": 0.98, "ωB97M-V": 0.26}], "agreement": {"margin": 0.03, "all methods but RPBE": {"on_each_member's_sign": {"agree": 2, "disagree": 0}, "on_each_pair's_order": {"agree": 0, "disagree": 0, "too_close_to_tell": 1}}, "all methods": {"on_each_member's_sign": {"agree": 2, "disagree": 0}, "on_each_pair's_order": {"agree": 0, "disagree": 1}}, "HSE06-D3(BJ) against r²SCAN+rVV10": {"on_each_member's_sign": {"agree": 2, "disagree": 0}, "on_each_pair's_order": {"agree": 0, "disagree": 0, "too_close_to_tell": 1}, "mean_difference": 0.06, "mean_absolute_difference_as_percent_of_the_mean_size": 36.4, "mean_absolute_difference_in_changes_between_members_as_percent_of_their_mean_size": null}, "rev-vdW-DF2 against r²SCAN+rVV10": {"on_each_member's_sign": {"agree": 2, "disagree": 0}, "on_each_pair's_order": {"agree": 0, "disagree": 0, "too_close_to_tell": 1}, "mean_difference": 0.04, "mean_absolute_difference_as_percent_of_the_mean_size": 24.2, "mean_absolute_difference_in_changes_between_members_as_percent_of_their_mean_size": null}, "ωB97M-V against r²SCAN+rVV10": {"on_each_member's_sign": {"agree": 2, "disagree": 0}, "on_each_pair's_order": {"agree": 0, "disagree": 0, "too_close_to_tell": 1}, "mean_difference": 0.12, "mean_absolute_difference_as_percent_of_the_mean_size": 72.7, "mean_absolute_difference_in_changes_between_members_as_percent_of_their_mean_size": null}, "RPBE against r²SCAN+rVV10": {"on_each_member's_sign": {"agree": 2, "disagree": 0}, "on_each_pair's_order": {"agree": 0, "disagree": 0, "too_close_to_tell": 1}, "mean_difference": 0.74, "mean_absolute_difference_as_percent_of_the_mean_size": 448.5, "mean_absolute_difference_in_changes_between_members_as_percent_of_their_mean_size": null}}}, {"quantity": "the adsorption energy, in eV", "methods_and_checks": ["Plane-wave PAW DFT on slabs in the DFT code, with no zero-point terms. A learned potential proposed the structures, r²SCAN+rVV10 converged them, and any other method is a single point on those. This sort of step missed our check against measurements. Against the measured activation energy of acetylene's sticking on Si(001), with zero-point terms added and the lowest of our mechanisms, r²SCAN+rVV10 was 0.50 eV too low (311% of its size). On the same structures the error was 0.48 eV (302%) in HSE06-D3(BJ), 0.41 eV (255%) in rev-vdW-DF2, 0.01 eV (6%) in RPBE. An apparent activation energy of sticking is only a rough measure of the saddle's energy from the gas. RPBE has no dispersion term, so can put a state that dispersion binds, as it does a large adsorbed molecule, far too high. The methods' agreement is therefore also counted without it."], "members": [{"member": "C₂H₂(g) → C₂H₂*", "r²SCAN+rVV10": -0.26, "HSE06-D3(BJ)": -0.28, "rev-vdW-DF2": -0.25, "RPBE": 0.04, "ωB97M-V": -0.28}, {"member": "C₂H₄(g) → C₂H₄*", "r²SCAN+rVV10": -0.18, "HSE06-D3(BJ)": -0.19, "rev-vdW-DF2": -0.14, "RPBE": 0.2, "ωB97M-V": -0.22}], "agreement": {"margin": 0.03, "all methods but RPBE": {"on_each_member's_sign": {"agree": 2, "disagree": 0}, "on_each_pair's_order": {"agree": 1, "disagree": 0}}, "all methods": {"on_each_member's_sign": {"agree": 0, "disagree": 2}, "on_each_pair's_order": {"agree": 1, "disagree": 0}}, "HSE06-D3(BJ) against r²SCAN+rVV10": {"on_each_member's_sign": {"agree": 2, "disagree": 0}, "on_each_pair's_order": {"agree": 1, "disagree": 0}, "mean_difference": -0.015, "mean_absolute_difference_as_percent_of_the_mean_size": 6.8, "mean_absolute_difference_in_changes_between_members_as_percent_of_their_mean_size": 12.5}, "rev-vdW-DF2 against r²SCAN+rVV10": {"on_each_member's_sign": {"agree": 2, "disagree": 0}, "on_each_pair's_order": {"agree": 1, "disagree": 0}, "mean_difference": 0.025, "mean_absolute_difference_as_percent_of_the_mean_size": 11.4, "mean_absolute_difference_in_changes_between_members_as_percent_of_their_mean_size": 37.5}, "ωB97M-V against r²SCAN+rVV10": {"on_each_member's_sign": {"agree": 2, "disagree": 0}, "on_each_pair's_order": {"agree": 1, "disagree": 0}, "mean_difference": -0.03, "mean_absolute_difference_as_percent_of_the_mean_size": 13.6, "mean_absolute_difference_in_changes_between_members_as_percent_of_their_mean_size": 25.0}, "RPBE against r²SCAN+rVV10": {"on_each_member's_sign": {"agree": 0, "disagree": 2}, "on_each_pair's_order": {"agree": 1, "disagree": 0}, "mean_difference": 0.34, "mean_absolute_difference_as_percent_of_the_mean_size": 154.5, "mean_absolute_difference_in_changes_between_members_as_percent_of_their_mean_size": 100.0}}}, {"quantity": "the reaction energy, in eV", "methods_and_checks": ["Plane-wave PAW DFT on slabs in the DFT code, with no zero-point terms. A learned potential proposed the structures, r²SCAN+rVV10 converged them, and any other method is a single point on those. This sort of step missed our check against measurements. Against the measured activation energy of acetylene's sticking on Si(001), with zero-point terms added and the lowest of our mechanisms, r²SCAN+rVV10 was 0.50 eV too low (311% of its size). On the same structures the error was 0.48 eV (302%) in HSE06-D3(BJ), 0.41 eV (255%) in rev-vdW-DF2, 0.01 eV (6%) in RPBE. An apparent activation energy of sticking is only a rough measure of the saddle's energy from the gas. RPBE has no dispersion term, so can put a state that dispersion binds, as it does a large adsorbed molecule, far too high. The methods' agreement is therefore also counted without it."], "members": [{"member": "C₂H₂(g) → C₂H₂*", "r²SCAN+rVV10": -4.61, "HSE06-D3(BJ)": -4.98, "rev-vdW-DF2": -4.72, "RPBE": -3.72, "ωB97M-V": -5.04}, {"member": "C₂H₄(g) → C₂H₄*", "r²SCAN+rVV10": -3.55, "HSE06-D3(BJ)": -3.9, "rev-vdW-DF2": -3.62, "RPBE": -2.46, "ωB97M-V": -4.14}], "agreement": {"margin": 0.03, "all methods but RPBE": {"on_each_member's_sign": {"agree": 2, "disagree": 0}, "on_each_pair's_order": {"agree": 1, "disagree": 0}}, "all methods": {"on_each_member's_sign": {"agree": 2, "disagree": 0}, "on_each_pair's_order": {"agree": 1, "disagree": 0}}, "HSE06-D3(BJ) against r²SCAN+rVV10": {"on_each_member's_sign": {"agree": 2, "disagree": 0}, "on_each_pair's_order": {"agree": 1, "disagree": 0}, "mean_difference": -0.36, "mean_absolute_difference_as_percent_of_the_mean_size": 8.8, "mean_absolute_difference_in_changes_between_members_as_percent_of_their_mean_size": 1.9}, "rev-vdW-DF2 against r²SCAN+rVV10": {"on_each_member's_sign": {"agree": 2, "disagree": 0}, "on_each_pair's_order": {"agree": 1, "disagree": 0}, "mean_difference": -0.09, "mean_absolute_difference_as_percent_of_the_mean_size": 2.2, "mean_absolute_difference_in_changes_between_members_as_percent_of_their_mean_size": 3.8}, "ωB97M-V against r²SCAN+rVV10": {"on_each_member's_sign": {"agree": 2, "disagree": 0}, "on_each_pair's_order": {"agree": 1, "disagree": 0}, "mean_difference": -0.51, "mean_absolute_difference_as_percent_of_the_mean_size": 12.5, "mean_absolute_difference_in_changes_between_members_as_percent_of_their_mean_size": 15.1}, "RPBE against r²SCAN+rVV10": {"on_each_member's_sign": {"agree": 2, "disagree": 0}, "on_each_pair's_order": {"agree": 1, "disagree": 0}, "mean_difference": 0.99, "mean_absolute_difference_as_percent_of_the_mean_size": 24.3, "mean_absolute_difference_in_changes_between_members_as_percent_of_their_mean_size": 18.9}}}]}